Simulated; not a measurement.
{"formula": "SrCN2", "space_group": "Pnma", "property": "Seebeck coefficient against doping and temperature", "of": {"carriers": "electrons"}, "method": {"name": "Boltzmann equation at a constant relaxation time, on r²SCAN's bands with spin–orbit coupling", "program": "The DFT code and BoltzTraP2 26.3.1", "known_error": "In our only tests with gaps over 1 eV in r²SCAN, on three oxides and TiCoSb, whose gaps reach 2.2 eV, it fell short of all 14 measured coefficients, typically by a third. Our checks add no k-points between the lines that a note describes, so a value can occasionally be off by several times what they show, above all where many bands cross near an edge, as in a supercell."}, "notes": ["Each mass is that of one parabolic band with as many electrons and the same conductivity or Seebeck coefficient.", "The values without an axis are for grains of all orientations side by side.", "While one sign of carrier conducts, the coefficient depends on how the relaxation time changes with energy, and not on its length. The second set of values has scattering in proportion to the density of states, which in doped crystals missed measurements by more, nearly always falling short, and sometimes had the wrong sign.", "The highest power factor is sought among the dopings of 10¹⁷ to 10²¹ per cm³ that give the coefficient the carriers' own sign, and leave the Fermi level within 0.5 eV of the gap.", "Doping only moves the Fermi level in the static crystal's bands, which is crude at 10²¹ per cm³. Phonon drag and polarons are left out, and whether the crystal can be so doped or so heated isn't calculated.", "The remaining notes are on the crystal's structure and ground state.", "The gap in r²SCAN is typically 20 to 30% too narrow, by our tests."], "values": {"net_doping_per_cm3": [1e+18, 1e+19, 1e+20, 1e+21], "seebeck_coefficient_microvolt_per_K": {"300 K": [-442, -249, -90, -20], "600 K": [-533, -336, -154, -40], "900 K": [-586, -388, -199, -59]}, "seebeck_coefficient_with_scattering_by_density_of_states_microvolt_per_K": {"300 K": [-398, -207, -61, -6], "600 K": [-486, -290, -115, -11], "900 K": [-537, -340, -154, -18]}, "seebeck_coefficient_by_axis_microvolt_per_K": {"a": {"300 K": [-443, -249, -90, null], "600 K": [-534, -338, -156, -29], "900 K": [-585, -388, -198, -41]}, "b": {"300 K": [-443, -249, -90, -22], "600 K": [-533, -337, -155, -46], "900 K": [-588, -390, -201, -70]}, "c": {"300 K": [-442, -248, -89, -21], "600 K": [-532, -335, -153, -40], "900 K": [-584, -386, -197, -56]}}, "conductivity_over_relaxation_time_1e18_per_ohm_m_s": {"300 K": [0.043, 0.42, 4.2, 35], "600 K": [0.042, 0.42, 4.1, 34], "900 K": [0.041, 0.41, 4.0, 33]}, "conductivity_over_relaxation_time_by_axis_1e18_per_ohm_m_s": {"a": {"300 K": [0.03, 0.3, 3.0, null], "600 K": [0.03, 0.3, 3.0, 23], "900 K": [0.029, 0.29, 2.9, 22]}, "b": {"300 K": [0.055, 0.55, 5.3, 47], "600 K": [0.054, 0.54, 5.3, 47], "900 K": [0.052, 0.52, 5.2, 46]}, "c": {"300 K": [0.043, 0.42, 4.1, 33], "600 K": [0.041, 0.41, 4.0, 33], "900 K": [0.04, 0.4, 3.9, 32]}}, "fermi_level_above_the_conduction_band_bottom_eV": {"300 K": [-0.07, 0.0, 0.11, 0.49], "600 K": [-0.19, -0.07, 0.09, 0.48], "900 K": [-0.33, -0.15, 0.06, 0.47]}, "conductivity_mass_in_electron_masses": {"300 K": [0.66, 0.66, 0.68, 0.82], "600 K": [0.68, 0.68, 0.69, 0.83], "900 K": [0.69, 0.7, 0.71, 0.85]}, "seebeck_mass_in_electron_masses": {"300 K": [0.67, 0.67, 0.68, 0.67], "600 K": [0.68, 0.68, 0.69, 0.67], "900 K": [0.68, 0.68, 0.68, 0.67]}, "highest_power_factor_over_relaxation_time_1e10_W_per_m_K2_s": {"300 K": 3.5, "600 K": 9.9, "900 K": 17}, "doping_at_that_power_factor_per_cm3": {"300 K": 5e+19, "600 K": 1e+20, "900 K": 2e+20}, "seebeck_coefficient_at_that_power_factor_microvolt_per_K": {"300 K": -132, "600 K": -134, "900 K": -140}, "gap_of_these_bands_eV": 4.01}, "structure": {"cell": {"a": 12.448, "b": 3.966, "c": 5.401}, "sites": [["Sr", "4c", 0.1308, 0.25, 0.1131], ["C", "4c", 0.377, 0.25, 0.1143], ["N", "4c", 0.3274, 0.25, 0.9168], ["N", "4c", 0.4234, 0.25, 0.3151]], "relaxed_in": "r²SCAN", "starting_structure": "a calculated one from the Materials Project"}, "ground_state": {"method": "r²SCAN", "program": "dft", "energy_above_hull_meV_per_atom": 0, "magnetic_order": "none"}, "notes_on_the_results": {"notes": ["The bands have a gap of 4.01 eV, against a gap of 4.01 eV without spin–orbit coupling.", "The sums count the calculated bands' states within 1.2 eV of the band edges, with BoltzTraP2's limit on the Fermi function's argument (fd._FD_XMAX) set to 60. For the second set, our script finds the mean squared velocity at each energy in bins of 0.005 meV, on up to eight randomly shifted k-meshes.", "BoltzTraP2 interpolated the bands from 846 k-points that symmetry leaves distinct, and misses further points near the edges by about 1 meV. The crystal's lattice planes lie up to 12.4 Å apart, so each k-point near a band edge was put on a line of 16 across the zone, at right angles to those planes. As a check, the sums were repeated with lines of half as many, and with a Fourier series that is smoother from one line to the next, each time with other random shifts. That changes the given tables of Seebeck coefficients and conductivities by 5% or less, with a coefficient's size taken as at least 86 μV/K and at most 500. Any that it changes by over 5%, or doesn't give, is null, as is an axis's coefficient wherever its conductivity is. So is any mass or power factor that rests on one, or itself changes by over 10%, or whose best doping isn't settled."]}, "run_times": {"this_property": ["r²SCAN+SOC single point with band energies, 3 runs (16 atoms, 40 k-points): from 16 s (bands at 36 k-points) to 46 s (bands at 147 k-points) on 16 vCPUs (AMD EPYC), summing to 80 s.", "r²SCAN+SOC single point with band energies, 3 runs (16 atoms, 40 k-points): from 45 s (bands at 222 k-points) to 51 s (bands at 221 k-points) on 16 vCPUs (Intel Xeon), summing to 2.4 min.", "BoltzTraP2, band interpolation and Boltzmann transport, 3 runs (16 atoms, 12 bands): from 19 s (463 irreducible k-points) to 28 s (846 irreducible k-points) on 4 vCPUs (AMD EPYC), summing to 75 s.", "Together these used 64 vCPU-minutes."]}}